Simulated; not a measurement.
{"formula": "FeCr2O4", "space_group": "Fd-3m", "property": "relaxed structure and ground state", "method": {"name": "vdW-DF3-opt2", "program": "VASP 6.6.1", "in_general": "The crystal is relaxed with density functional theory in VASP, a plane-wave PAW code, using vdW-DF3-opt2, a nonlocal van der Waals functional, with spin. DFT starts from a learned potential's guess (PET-MAD or PET-OMat) where that lies near the starting structure, and from the starting structure too where the guess goes far. A few collinear magnetic orders are tried wherever a moment survives, and the relaxation keeps the starting symmetry unless such an order lowers it. All this is at 0 K, for perfectly ordered crystals, without zero-point energy, spin–orbit coupling or a Hubbard U. VASP gives the energies, forces and stresses, and our own optimiser moves the atoms and the cell, with the stress corrected for the finite cutoff.", "caveats": ["This functional's exchange is a GGA's, which makes a magnetic insulator's gap far too narrow, or closes it. In our test rev-vdW-DF2 gave NiCl₂ 1.0 eV, where HSE06 gave 4.2.", "The ground state's runs didn't search the filling of the open d or f shell, so a state of lower energy, perhaps with a gap, may have been missed."]}, "notes": ["This functional's exchange is a GGA's, which makes a magnetic insulator's gap far too narrow, or closes it. In our test rev-vdW-DF2 gave NiCl₂ 1.0 eV, where HSE06 gave 4.2."], "structure": {"origin_choice": 2, "cell": {"a": 8.312}, "sites": [["Fe", "8a", 0.125, 0.125, 0.125], ["Cr", "16d", 0.5, 0.5, 0.5], ["O", "32e", 0.2606, 0.2606, 0.2606]], "relaxed_in": "vdW-DF3-opt2", "starting_structure": "a measured one from the Crystallography Open Database", "before_relaxation": {"space_group": "Fd-3m", "origin_choice": 2, "cell": {"a": 8.376}, "sites": [["Fe", "8a", 0.125, 0.125, 0.125], ["Cr", "16d", 0.5, 0.5, 0.5], ["O", "32e", 0.2627, 0.2627, 0.2627]]}}, "values": {"volume_Å3_per_atom": 10.25, "density_g_per_cm3": 5.18, "formation_energy_eV_per_atom": -1.856, "band_gap_eV": 0.0, "magnetic_order": "ferrimagnetic", "net_spin_moment_μB_per_formula_unit": 1.0, "largest_atomic_spin_moment_μB": 3.06}, "measured": ["Measured at an unlisted temperature: a = 8.376 Å (Lenaz et al., Physics and Chemistry of Minerals, 2004; COD 9007325). The relaxed volume is 2.3% smaller. In the measured cell, the relaxed fractional coordinates put every atom within 0.03 Å of its measured place."], "notes_on_the_results": {"notes": ["Relaxed FeCr₂O₄: space group Fd-3m, 14 atoms in the primitive cell, 10.25 Å³ per atom, 5.18 g/cm³", "Neighbours: Fe has 4 O at 1.95 Å [FeO₄ tetrahedron]. Cr has 6 O at 1.99 Å [CrO₆ octahedron, angles 85 to 95°]. O has 1 Fe at 1.95 Å and 3 Cr at 1.99 Å. The shortest Cr–Cr distance is 2.94 Å, Fe–Cr 3.45 Å and Fe–Fe 3.60 Å.", "Formation energy: −1.856 eV per atom, from ferromagnetic bcc Fe (space group Im-3m), antiferromagnetic bcc Cr (space group Im-3m) and O₂ molecules.", "Magnetism: undecided, since the lowest states are too close to rank with confidence. One has a net moment of 2.0 μB per formula unit, and the results here are for another, which is ferrimagnetic, with a net moment of 1.00 μB per formula unit (μ₀M = 0.162 T). Spins are opposed in half of the Cr–Cr pairs at 2.94 Å and in 3/4 of the Cr–Fe pairs at 3.45 Å. The moments within atomic spheres, whose radii are about 0.4 of each atom's shortest bond and so grow with it, are Fe 3.06; Cr 2.30 and −2.31; O 0.07 μB.", "This is the lowest state found from 20 collinear starts. On the structure relaxed from parallel spins, rougher runs with fewer k-points give the states these energies in meV per Fe or Cr atom, by the share of pairs that are opposed: Cr opposed to Fe (none of Cr–Cr at 2.96 Å, all of Cr–Fe at 3.47 Å and none of Fe–Fe at 3.62 Å), −135; this order (half of Cr–Cr at 2.96 Å, 3/4 of Cr–Fe at 3.47 Å and none of Fe–Fe at 3.62 Å), −131; 2/3 of Cr–Cr at 2.96 Å, half of Cr–Fe at 3.47 Å and none of Fe–Fe at 3.62 Å, −103; parallel, 0. With each relaxed and with the full k-points, this state lies 142 meV per Fe or Cr atom below parallel spins. The order that is lowest in the list ends 3.2 meV per Fe or Cr atom above this one. The list leaves out further states, from −102 up.", "The Fe ions lie on a symmetry axis with their d level partly filled. Uniform strains that split it led to no clearly lower state, but no run started from a Jahn–Teller distortion that alternates from ion to ion. So vdW-DF3-opt2 could have missed a gap that needs such a distortion, or an order of the orbitals or charges.", "This order strains the crystal by up to 1.6% and shifts atoms by up to 0.01 Å, which is averaged out in the structure above.", "Band gap (vdW-DF3-opt2): none, so it is a metal. The density of states at the Fermi level, averaged over about 0.1 eV, is 0.80 per eV per atom. Its spin polarisation is 100%, in favour of the minority spin. It is a half-metal: the majority spin has a gap of 1.51 eV, with the Fermi level 0.96 eV above the gap's lower edge."]}, "run_times": {"this_calculation": ["VASP, vdW-DF3-opt2 single point, 26 runs (14 atoms): from 52 s (3×3×3 k-mesh, spin-polarised, light settings) to 6.6 min (7×7×7 k-mesh, spin-polarised) on 16 vCPUs, summing to 69 min.", "VASP, vdW-DF3-opt2 single point, 3 runs (28 atoms, 64 k-points, spin-polarised, light settings): 3.0 to 10 min each on 32 vCPUs, summing to 23 min.", "The learned potential PET-OMat, finite-difference Hessian to precondition DFT's relaxation, 3 runs (14 atoms): 10 to 11 s each on 4 vCPUs (AMD EPYC), summing to 32 s.", "VASP, vdW-DF3-opt2 relaxation, 3 runs (14 atoms, 5×5×5 k-mesh, spin-polarised): from 5.4 min (4 steps) to 13 min (5 steps) on 16 vCPUs (AMD EPYC), summing to 24 min.", "VASP, vdW-DF3-opt2 single point with band energies (14 atoms, 7×7×7 k-mesh, bands at 125 k-points, spin-polarised): 17 min on 16 vCPUs (AMD EPYC).", "Together these used 42 vCPU-hours."]}}